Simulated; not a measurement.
{"formula": "ZnScInTe3", "space_group": "Pnma", "property": "band gap", "method": {"name": "HSE06, without phonons or spin–orbit coupling, but for the values that name the coupling", "program": "dft", "known_error": "In our tests on 150 semiconductors to which it gave 1 to 4 eV, HSE06 missed the measured gap by 0.3 eV on average, and was up to about 1 eV too narrow in ionic ones."}, "notes": ["HSE06's band edges were sought on its k-mesh, at points where the ground state's bands lie at or near their edges, and where its own levels pointed to a narrower gap. So a place that symmetry doesn't fix is usually taken from those bands, and is only rough.", "The change that spin–orbit coupling makes to the gap is from HSE06 made self-consistent with it.", "In our tests on 16 gaps under 4 eV, HSE06 with the coupling was 0.2 eV narrower than measured on average, and it can be 1 eV narrower in an ionic crystal.", "Coordinates of k are in the reciprocal axes of the conventional cell."], "structure": {"cell": {"a": 11.029, "b": 4.194, "c": 14.915}, "sites": [["Zn", "4c", 0.2454, 0.25, 0.2149], ["Sc", "4c", 0.0069, 0.25, 0.749], ["In", "4c", 0.2588, 0.25, 0.5076], ["Te", "4c", 0.0475, 0.25, 0.1173], ["Te", "4c", 0.2562, 0.25, 0.8254], ["Te", "4c", 0.4406, 0.25, 0.1153]], "relaxed_in": "r²SCAN+rVV10", "starting_structure": "a calculated one from the Open Quantum Materials Database"}, "values": {"band_gap_eV": 1.12, "gap_type": "indirect", "valence_top_at": "near k = (0, 0, 0.39)", "conduction_bottom_at": "zone-boundary point k = (0, 0.5, 0.5)", "least_direct_gap_eV": 1.33, "least_direct_gap_at": "near k = (0, 0, 0.39)", "band_gap_with_spin_orbit_eV": 1.0, "least_direct_gap_with_spin_orbit_eV": 1.23}, "ground_state": {"method": "r²SCAN+rVV10", "program": "dft", "energy_above_hull_meV_per_atom": 40, "band_gap_eV": 0.8, "band_gap_with_spin_orbit_eV": 0.7, "magnetic_order": "none"}, "run_times": {"this_property": ["HSE06 single point with band energies (24 atoms, 12 k-points, bands at 6 k-points): 35 s on 32 vCPUs (AMD EPYC).", "HSE06 single point with band energies (24 atoms, 6 k-points, bands at 2 k-points): 63 s on 16 vCPUs (Intel Xeon).", "HSE06+SOC single point with band energies (24 atoms, 6 k-points, bands at 2 k-points): 2.0 min on 32 vCPUs (AMD EPYC).", "Together these used 1.7 vCPU-hours."]}}